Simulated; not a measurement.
{"formula": "Ta2Ni5", "space_group": "Ibam", "property": "Bader charges", "method": {"name": "r²SCAN, with Bader's analysis of the density", "program": "our DFT code", "known_error": "In our tests on over 100 crystals, our DFT code's and VASP's mean charges of an element differed by 0.01 e in the median, and by about 0.3 e at most, in perchlorates, where our DFT code's match a calculation with all the electrons."}, "notes": ["Sites are numbered by element in the order of the structure's list, and are given only where an element's atoms differ by 0.05 e or more.", "A Bader charge is not an oxidation state: in a salt it's usually smaller, and in an alloy it also counts how the atoms share the space.", "Our own script averages the atoms' charges, and gives any maximum of the density on a bond between two like atoms of a non-metal or metalloid to those atoms.", "Electrons between the atoms, as in an electride, count as an atom's unless the density has a maximum there.", "The values leave out spin–orbit coupling."], "values": {"mean_charges_e": {"Ta": 1.36, "Ni": -0.54}, "charges_of_unlike_sites_e": {"Ni1": -0.41, "Ni2": -0.45, "Ni3": -0.7}, "mean_basin_volumes_Å3": {"Ta": 13.3, "Ni": 12.1}}, "structure": {"cell": {"a": 6.353, "b": 10.935, "c": 5.016}, "sites": [["Ta", "8j", 0.1824, 0.3988, 0], ["Ni", "4a", 0, 0, 0.25], ["Ni", "8g", 0, 0.2222, 0.25], ["Ni", "8j", 0.2223, 0.6295, 0]], "relaxed_in": "r²SCAN", "starting_structure": "a calculated one from the Alexandria database"}, "ground_state": {"method": "r²SCAN", "program": "our DFT code", "energy_above_hull_meV_per_atom": 85, "magnetic_order": "none"}, "run_times": {"this_property": ["Our DFT code, r²SCAN single point with Bader charges (14 atoms, 576 k-points): 36 s on 16 vCPUs (Intel Xeon)."]}}